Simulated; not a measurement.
{"property": "capture of carriers at a defect's level", "host": "β-Ga₂O₃", "formula": "Ga2O3", "space_group": "C2/m", "defect": "Cr on a site of Ga", "symbol": "Cr_Ga", "level": "(+2/+1)", "lies_on": "site 1 of Ga's 2 kinds (4 O at a mean 1.84 Å in the crystal)", "method": "Every value is calculated by DFT, and not measured, in our plane-wave PAW DFT code. Each is under its method's name: the screened hybrid HSE06; DD-r²SCAN, which is r²SCAN with a share of 1/ε∞ = 0.265 of unscreened exact exchange; the middle-range hybrid HISS; or plain r²SCAN, whose gap is too narrow. The cell has 170 sites, on r²SCAN's lattice, with one mean-value k-point and smooth cutoffs centred on 510 eV (HSE06 and HISS) and 540 eV (DD-r²SCAN and r²SCAN). Each charge's start came from a search of many sites, shapes and spins in r²SCAN and HSE06. HSE06 relaxed those starts. To find two states that a downhill path joins, one charge's structure is then given the other charge and relaxed. Each method relaxed both states at those spins, and followed each along the line through the minima, with closed shells kept unpolarised. Lower electronic states were searched for at both minima's structures, and not at the other points. The points take a looser SCF tolerance than the default, which moved a test's energy by under 0.2 meV. Where the carrier leaves its orbital on the defect, the difference of the two curves is extended as a straight line. Levels have Kumagai and Oba's correction (Phys. Rev. B 89, 195205), and count from that method's own band edges. The ions beyond the cell are added, as a second vibration that a point charge displaces, to the relaxation energies, Huang–Rhys factors, light, barriers and cross-sections. Cross-sections follow Alkauskas, Yan and Van de Walle (Phys. Rev. B 90, 075202), on each method's anharmonic curves. All take HSE06's electron–phonon coupling with the bands within 26 meV of the edge, uncorrected for the cell's charge, and a point charge's Sommerfeld factor at HSE06's harmonic mean mass. That analysis is by our own code. There is no spin–orbit coupling, dispersion term, vibrational entropy or narrowing of the gap by vibrations.", "lab_check": {"result": "This kind missed most of the marks that were set before it was compared with measurements. Only its levels passed. The figures are HSE06's, mostly for Si, Ge and GaN, and no gate oxide or silicon nitride was checked.", "levels": "Passed in HSE06 and DD-r²SCAN, and missed in the other two. 55 of 57 were found, and missed by 0.13 eV on average (10% of the gap), and by up to 0.67. DD-r²SCAN's missed by 0.13, HISS's by 0.18 and r²SCAN's by 0.28. Differences within a host missed by 0.14 eV, which is 90% of their mean size, though those over 0.2 eV had the right sign in 93% of pairs. The only three in oxides (Ga₂O₃ and ZnO) were all about 0.4 eV too shallow (34 to 71% of their depth). HSE06's gaps of GaN and AlN are 8% too narrow, and the other hybrids' 5 to 16% too wide. Oxides' gaps may be further off.", "relaxation_energies": "Missed. 20 were too large by 0.17 eV on average (53% of the measured mean), as an offset and not a factor, and the other hybrids' were larger still. In GaN about 0.07 eV of that comes from how the measured ones are defined. Changes within a host were good to 28%, and those over 0.1 eV had the right sign in 96% of pairs. Ten phonon energies were 37% too low, largely as they leave out the ions beyond the cell.", "light": "Missed. All 16 energies were too low, by 0.45 eV on average (17%; DD-r²SCAN's missed by 12% and HISS's by 11%) and by up to 1.3 in ZnO, though changes over 0.2 eV within a host all had the right sign. Ten widths in GaN were within 11% on average, but their order was unreliable.", "cross_sections": "Missed badly. 30 of 44 got a value. The 16 that release under three times their relaxation energy were off by a median factor of 10, and by up to 10⁵. The other 14 were off by a median factor of about 6,000, and by up to 10¹⁰ or more, nearly all too low, as were all 7 at attractive centres.", "barriers": "Missed. The cross-sections' own had a value for only 11, which missed by 0.02 eV on average, or as much as their size. Of the 16 classical barriers on the curves, 8 were under 0.1 eV, and the rest were 0.12 to 2.3 eV. So a high barrier or a small cross-section here doesn't show that the real capture is slow."}, "known_error": "A random sample, of 69 levels of 25 defects, was repeated in HSE06 in a cell about twice as large, at one k-point. In gaps over 2 eV the levels moved by 0.3% of the gap on average, the relaxation energies by 1.5% of their mean and the barriers by 5% of theirs. In narrower gaps those were 1.3%, 7% and 27%, the last mostly in a few cases. Cross-sections typically moved under twofold, but at worst by over 10⁵ (in Ge). By the later, fuller set of those repeats, about one in nine distances between the minima, and one in seven Huang–Rhys factors, moved by 10% or more. Searching 26 crossings in all coordinates changed their barriers by about 20% of their mean, and lowered 5 by over 0.1 eV. In a small cell, VASP's HSE06 repeated 172 sums of the two relaxation energies to 0.3% of their mean in the wider gaps, and to 0.5% in the narrower. In one more it ended in another electronic state, and was 55% higher. A barrier that rests on an extended curve is rough. Searching 47 defects again, with three times the random moves, found a state that was over 0.1 eV lower at 5 of their 154 stable charges (3%), all in oxides.", "definitions": "Q is the mass-weighted distance along the straight line from the higher charge's minimum (x = 0) to the lower's (x = 1). A charge's relaxation energy is its energy at the other's structure above its own minimum. Its phonon energy is from the cell's curvature along Q about that minimum, and its Huang–Rhys factor counts the phonons in its relaxation. A barrier on the curves is the least classical energy at which the two states meet, with the carrier at its band's edge. Tunnelling or a crossing off the line can make a real activation energy far lower, and a repulsive centre's field adds to it. Marcus's is (released − λ)²/4λ, for the mean relaxation energy λ, where the two are within twofold. A capture is inverted if it releases more than the final charge's relaxation energy. Light's energies are vertical ones, between the level and that band's edge. They're given where they lie in the gap and both charges keep the carrier on the defect, and don't show that it glows. A width is at half height, for a Gaussian. It takes one vibration along the line for all those in the cell, and so is narrower than they would give wherever soft and stiff ones both take part. A cross-section is for direct capture by many phonons alone, into one final structure, and is the coefficient over √(3kT/m), with the density-of-states mass. It leaves out capture through excited or hydrogen-like states, other vibrations, Auger capture and light, so a real one can be far larger. The carrier is taken to be in its band, though many oxides trap holes by themselves. A host's atom between the sites, with an empty site beside it, has sometimes just swung aside by about 1 Å, with its bonds whole. A small v is a vacancy.", "notes_with_values_in_HSE06_unless_they_name_another_method": ["In this host HSE06 traps a hole with no defect, about 0.24 eV from its band's edge. So a defect binds one only by as much as its level is deeper than that.", "Some of these results are doubtful; see the notes after them."], "band_gap_eV": {"HSE06": 4.21, "DD-r²SCAN": 5.54, "HISS": 5.39, "r²SCAN": 3.02}, "level_above_valence_band_eV": {"HSE06": 1.06, "DD-r²SCAN": 1.34, "HISS": 1.23, "r²SCAN": 0.66}, "distance_between_the_minima_u½Å": {"HSE06": 1.87, "DD-r²SCAN": 1.9, "HISS": 1.96, "r²SCAN": 1.73}, "longest_move_of_an_atom_Å": {"HSE06": 0.11, "DD-r²SCAN": 0.11, "HISS": 0.12, "r²SCAN": 0.1}, "part_of_each_relaxation_energy_from_ions_beyond_the_cell_eV": 0.3, "states": [{"charge": 2, "net_spin_μB": 1, "structure_in_HSE06": "One Cr lies on a 4-fold site of Ga, with 4 O at 1.66 to 1.71 Å.", "relaxation_energy_eV": {"HSE06": 1.13, "DD-r²SCAN": 1.2, "HISS": 1.28, "r²SCAN": 0.94}, "phonon_energy_meV": {"HSE06": 46, "DD-r²SCAN": 47, "HISS": 48, "r²SCAN": 44}, "Huang_Rhys_factor": {"HSE06": 22.0, "DD-r²SCAN": 23.0, "HISS": 24.0, "r²SCAN": 18.0}}, {"charge": 1, "net_spin_μB": 2, "structure_in_HSE06": "One Cr lies on a 4-fold site of Ga, with 4 O at 1.74 to 1.78 Å.", "relaxation_energy_eV": {"HSE06": 1.22, "DD-r²SCAN": 1.3, "HISS": 1.36, "r²SCAN": 1.06}, "phonon_energy_meV": {"HSE06": 47, "DD-r²SCAN": 48, "HISS": 48, "r²SCAN": 46}, "Huang_Rhys_factor": {"HSE06": 24.0, "DD-r²SCAN": 25.0, "HISS": 26.0, "r²SCAN": 20.0}}], "electron_capture": {"reaction": "Cr_Ga(+2) + e⁻ → Cr_Ga(+1)", "centre": "attractive", "energy_released_eV": {"HSE06": 3.15, "DD-r²SCAN": 4.2, "HISS": 4.16, "r²SCAN": 2.36}, "barrier_rests_on_an_extended_curve_in": "r²SCAN", "Marcus's_barrier_eV": {"HSE06": 0.83, "DD-r²SCAN": 1.75, "HISS": 1.53, "r²SCAN": 0.46}, "emitted_light_eV": {"HSE06": 1.93, "DD-r²SCAN": 2.9, "HISS": 2.8, "r²SCAN": 1.3}, "its_width_at_0_K_eV": {"HSE06": 0.62, "DD-r²SCAN": 0.64, "HISS": 0.65, "r²SCAN": 0.58}, "absorbed_light_that_frees_the_carrier_eV": {"DD-r²SCAN": 5.39}, "doubts_on_the_cross_section": "The coupling along the line is very weak, as it is where symmetry forbids it, so other vibrations, or a band just past the edge, may carry the capture. An attractive centre often captures much faster through its hydrogen-like states.", "direct_multiphonon_cross_section_at_300_K_cm²": {"HSE06": 5.3e-24, "DD-r²SCAN": "under 1e-24", "HISS": "under 1e-24", "r²SCAN": 5.7e-21}, "in_HSE06": {"coupling_eV_per_u½Å": 0.0006, "coupling_taken_at": "Cr_Ga(+1)", "Sommerfeld_factor_at_300_K": 15.0, "coefficient_at_300_K_cm³_per_s": 1.2e-16, "cross_section_cm²": {"150 K": 1.2e-24, "450 K": 4.1e-23}, "its_activation_energy_near_300_K_eV": 0.11}}, "hole_capture": {"reaction": "Cr_Ga(+1) + h⁺ → Cr_Ga(+2)", "centre": "repulsive", "energy_released_eV": {"HSE06": 1.06, "DD-r²SCAN": 1.34, "HISS": 1.23, "r²SCAN": 0.66}, "barrier_rests_on_an_extended_curve_in": "DD-r²SCAN", "barrier_on_the_curves_eV": {"HSE06": 0.0, "DD-r²SCAN": 0.01, "HISS": 0.0, "r²SCAN": 0.02}, "Marcus's_barrier_eV": {"HSE06": 0.0, "DD-r²SCAN": 0.0, "HISS": 0.0, "r²SCAN": 0.03}, "emitted_light_eV": {"DD-r²SCAN": 0.15}, "absorbed_light_that_frees_the_carrier_eV": {"HSE06": 2.28, "DD-r²SCAN": 2.64, "HISS": 2.59, "r²SCAN": 1.72}, "doubts_on_the_cross_section": "A point charge overstates the repulsion of so heavy or weakly screened a carrier.", "direct_multiphonon_cross_section_at_300_K_cm²": {"HSE06": 3.4e-21, "DD-r²SCAN": 3.4e-21, "HISS": 3.6e-21, "r²SCAN": 1.4e-21}, "its_range_among_the_hybrids_in_decades": 0.0, "in_HSE06": {"coupling_eV_per_u½Å": 0.0042, "coupling_taken_at": "Cr_Ga(+2)", "Sommerfeld_factor_at_300_K": 1.4e-05, "coefficient_at_300_K_cm³_per_s": 2e-14, "cross_section_cm²": {"150 K": 1.3e-22, "450 K": 1.4e-20}, "its_activation_energy_near_300_K_eV": 0.1}}, "agreement_between_methods": {"the_level_lies": {"in the gap's lower half": "HSE06, DD-r²SCAN, HISS and r²SCAN"}, "the_lower_barrier_on_the_curves_is": {"the hole's": "HSE06, DD-r²SCAN, HISS and r²SCAN"}, "the_electron's_capture_is": {"inverted": "HSE06, DD-r²SCAN, HISS and r²SCAN"}, "the_hole's_capture_is": {"not inverted": "HSE06, HISS and r²SCAN", "inverted": "DD-r²SCAN"}, "range_of_λ_among_the_hybrids_as_percent_of_its_mean": 11}, "atoms_in_HSE06": {"orbital_that_takes_the_carrier": "By Löwdin's projections at x = 0.5 and one k-point, which can make like atoms differ, it has 58% on Cr1 (mostly d), 9% on O3 (mostly p), 9% on O4 (mostly p), 8% on O2 (mostly p) and 6% on O1 (mostly p), and 0% on the half of the atoms that is furthest from the defect.", "bonds_and_near_distances_that_change_most_Å_from_+2_to_+1": ["Ga6–O2 2.302 → 2.163", "Ga5–O2 2.292 → 2.161", "Ga2–O1 2.155 → 2.032", "Ga1–O1 2.146 → 2.030", "Ga3–O3 2.136 → 2.029", "Ga4–O4 2.136 → 2.029"], "columns": "atom | place at x = 0, in Å from the defect's middle | move to x = 1, in Å | moments at x = 0 and 1, in μB | Bader charges likewise", "nearest_atoms": ["Cr1 | 0.00 0.00 0.00 | 0.01 0.00 -0.01 | 0.95 1.80 | 2.19 2.08", "O1 | 0.41 0.00 1.61 | -0.01 0.00 0.08 | 0.01 0.03 | -1.07 -1.20", "O2 | 1.20 0.00 -1.18 | 0.06 0.00 -0.09 | 0.00 0.02 | -1.10 -1.24", "O3 | -0.93 1.41 -0.27 | -0.05 0.03 -0.02 | 0.01 0.05 | -1.10 -1.21", "O4 | -0.93 -1.41 -0.27 | -0.05 -0.04 -0.02 | 0.01 0.05 | -1.10 -1.21", "Ga1 | 0.04 -1.59 3.01 | 0.02 0.04 -0.06 | 0.00 0.01 | 2.06 2.05", "Ga2 | 0.04 1.60 3.02 | 0.01 -0.04 -0.06 | 0.00 0.01 | 2.05 2.05", "Ga3 | -3.02 1.50 -0.67 | 0.05 0.00 0.01 | 0.01 0.01 | 2.05 2.05", "Ga4 | -3.02 -1.51 -0.67 | 0.05 0.00 0.01 | 0.01 0.01 | 2.05 2.05", "Ga5 | 1.47 1.58 -2.81 | -0.01 -0.04 0.05 | 0.00 0.00 | 2.05 2.05", "Ga6 | 1.48 -1.60 -2.82 | -0.01 0.04 0.05 | 0.00 0.00 | 2.05 2.05"]}, "curves_in_HSE06": {"columns": "x | Q in u½Å | the cell's energy in eV above its own minimum, of Cr_Ga(+2) | of Cr_Ga(+1). Brackets mark a point that the curve leaves out, as one charge's electrons are changing their state there or before it, and a dash one that wasn't obtained.", "points": ["-1.62 | -3.04 | 2.614 | (5.816)", "-1.21 | -2.27 | 1.411 | 4.670", "-0.81 | -1.51 | 0.610 | 3.083", "-0.40 | -0.75 | 0.147 | 1.833", "0.00 | 0.00 | 0.000 | 0.928", "0.25 | 0.47 | 0.054 | 0.520", "0.50 | 0.94 | 0.215 | 0.230", "0.75 | 1.40 | 0.478 | 0.057", "1.00 | 1.87 | 0.837 | 0.000", "1.39 | 2.60 | (1.542) | 0.140", "1.81 | 3.39 | – | 0.601", "2.23 | 4.18 | – | 1.403", "2.67 | 5.01 | – | 2.604"]}, "host_crystal": {"primitive_cell_Å": ["0.0000 3.0398 0.0000", "-1.3888 0.0000 5.6410", "6.1283 -1.5199 0.0022"], "supercell_matrix": [[-2, -2, -1], [-4, 1, 0], [1, -1, -2]], "nearest_image_Å": 12.6, "means_over_directions_in_r²SCAN": {"optical_permittivity": 3.78, "static_permittivity": 11.0, "mean_longitudinal_optical_phonon_meV": 80}, "masses_of_one_band_and_valley_in_HSE06": {"electron": {"density_of_states": 0.27, "harmonic_mean": 0.27}, "hole": {"density_of_states": 3.7, "harmonic_mean": 3.6}}}, "notes_on_the_results": {"notes_with_values_in_HSE06_unless_they_name_another_method": ["This Cr_Ga(+1) lies 0.17 eV above the lowest that was found at that charge, which lies on site 2 of Ga's 2 kinds (6 O at a mean 2.00 Å in the crystal). The level between the two charges' lowest states, which needs a change of site, is at 0.89 eV from the valence band's edge."]}, "run_times": ["HSE06 relaxation and search for lower electronic states in our DFT code, 4 runs (170 atoms): 29 to 66 s each on one H100.", "HSE06 in our DFT code: both charges' relaxations, the points of both curves, and the searches for lower electronic states (170 atoms): 246 s on one H100.", "HSE06 relaxation of the perfect supercell, and band edges in the primitive cell, in our DFT code (170 atoms): 19 s on one H200.", "HSE06 electron–phonon couplings with the band edges in our DFT code (170 atoms): 227 s on one H100.", "DD-r²SCAN in our DFT code: both charges' relaxations, the points of both curves, and the searches for lower electronic states (170 atoms): 319 s on one H100.", "DD-r²SCAN relaxation of the perfect supercell, and band edges in the primitive cell, in our DFT code (170 atoms): 17 s on one H200.", "HISS in our DFT code: both charges' relaxations, the points of both curves, and the searches for lower electronic states (170 atoms): 313 s on one H100.", "HISS relaxation of the perfect supercell, and band edges in the primitive cell, in our DFT code (170 atoms): 51 s on one H200.", "r²SCAN in our DFT code: both charges' relaxations, the points of both curves, and the searches for lower electronic states (170 atoms): 1,161 s on 32 vCPUs (AMD EPYC 9755).", "r²SCAN relaxation of the perfect supercell, and band edges in the primitive cell, in our DFT code (170 atoms): 20 s on 32 vCPUs (AMD EPYC)."]}